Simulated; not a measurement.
{"formula": "Cs2AgAuCl6", "space_group": "I4/mmm", "property": "band gap under pressure", "method": {"name": "r²SCAN+rVV10, from cells of slightly less and more volume with the shape and atoms relaxed, at 0 K", "program": "dft", "known_error": "In our tests of r²SCAN on nine mostly stiff crystals without moments, the gap's dE/d ln V was on average 1.0 eV from the measured one and its dE/dP 7 meV per GPa, though a soft crystal's error per GPa can be many times that."}, "notes": ["The slopes leave out spin–orbit coupling, which can change them.", "The remaining notes are on the crystal's structure and ground state.", "r²SCAN+rVV10 puts Cu's and Ag's filled d levels too high, so such a compound's gap is typically 1 to 2 eV too narrow, and can close."], "caution": "The crystal's structure or ground state is in some doubt; see the notes after the results.", "structure": {"cell": {"a": 7.199, "c": 10.977}, "sites": [["Cs", "4d", 0, 0.5, 0.25], ["Ag", "2a", 0, 0, 0], ["Au", "2b", 0, 0, 0.5], ["Cl", "4e", 0, 0, 0.2188], ["Cl", "8h", 0.2698, 0.2698, 0]], "relaxed_in": "r²SCAN+rVV10", "starting_structure": "a measured one from the Crystallography Open Database"}, "values": {"gap_slope_with_pressure_meV_per_GPa": -183, "gap_slope_with_log_volume_eV": 4.24, "least_direct_gap_slope_with_log_volume_eV": 3.27, "hydrostatic_bulk_modulus_GPa": 23.2}, "ground_state": {"method": "r²SCAN+rVV10", "program": "dft", "energy_above_hull_meV_per_atom": 0, "band_gap_eV": 0.48, "band_gap_with_spin_orbit_eV": 0.5, "magnetic_order": "none"}, "notes_on_the_results": {"notes": ["With 2% less and more volume (steps of 0.02 in ln V), and the shape and atoms relaxed, the pressure changes by +0.50 and −0.43 GPa, which is a bulk modulus of 23.2 GPa. Each 1% of volume changes a by 0.29% and c by 0.42%.", "The r²SCAN+rVV10 gap changes by −87 meV when squeezed and by +83 meV when stretched, so dE/d ln V is 4.24 eV and dE/dP is −182.6 meV per GPa.", "The least direct gap changes by −66 meV when squeezed and by +64 meV when stretched, so its dE/d ln V is 3.27 eV and its dE/dP is −140.8 meV per GPa.", "The remaining notes are on the crystal's structure and ground state.", "Its volume ends 5% smaller than in the measured structure from which it began, which is beyond the usual error.", "Learned potentials relaxed some other structures of this formula and put them higher, and DFT didn't calculate them, so one may still be lower."]}, "run_times": {"this_property": ["r²SCAN+rVV10 relaxation in a fixed cell, 5 runs (10 atoms, 128 k-points): from 8 s (3 steps) to 12 s (2 steps) on 16 vCPUs (AMD EPYC), summing to 53 s.", "r²SCAN+rVV10 single point with band energies, 3 runs (10 atoms, 75 k-points, bands at 36 k-points): 14 to 15 s each on 4 vCPUs (AMD EPYC), summing to 43 s.", "Together these used 17 vCPU-minutes."]}}